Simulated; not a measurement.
{"formula": "InSn3Bi", "space_group": "Pnma", "property": "relaxed structure and formation energy", "method": {"name": "r²SCAN+rVV10", "program": "dft"}, "notes": ["The values with spin–orbit coupling rest on a further run, with no atom moved. All the others leave it out.", "The hull is built from a list of measured and predicted phases of these elements, in the same method. Most of those were relaxed by a learned potential and then loosely by DFT, which in a few left the potential's cell as it was.", "Without spin–orbit coupling, which lowers free atoms of Tl, Pb, Bi and Po, the cohesive energy is too high.", "The states at the Fermi level are averaged over about 0.1 eV.", "A label such as Sn1 counts that element's sites, in the structure's order.", "The formation energy is relative to fcc In, grey Sn and rhombohedral Bi.", "Our list of phases has no other structure of this formula, so none was compared."], "caution": "Some of these results are doubtful; see the notes after them.", "values": {"formation_energy_eV_per_atom": 0.126, "energy_above_hull_meV_per_atom": 142, "cohesive_energy_eV_per_atom": 2.99, "band_gap_eV": 0.0, "states_at_fermi_level_per_eV_per_atom": 0.5, "unenhanced_sommerfeld_coefficient_mJ_per_K2_per_mol_of_atoms": 1.17, "density_g_per_cm3": 7.83, "volume_Å3_per_atom": 28.83, "magnetic_order": "none", "formation_energy_with_spin_orbit_eV_per_atom": 0.127, "band_gap_with_spin_orbit_eV": 0.0, "states_at_fermi_level_with_spin_orbit_per_eV_per_atom": 0.49, "dimensions_of_bonding": 3, "is_polar": false, "nearest_neighbours_Å": {"In–Sn": 3.13, "In–Bi": 3.15, "Sn–Sn": 3.16}, "neighbours": {"In": "5 Sn (2 at 3.13, 2 at 3.15 and 1 at 3.40 Å) and 2 Bi at 3.15 Å", "Sn1": "6 Sn (2 at 3.16, 2 at 3.21 and 2 at 3.30 Å), 2 Bi at 3.26 Å and 1 In at 3.40 Å", "Sn2": "2 In at 3.13 and 3.15 Å, 5 Sn at 3.16 to 3.46 Å and 2 Bi at 3.18 and 3.54 Å", "Bi": "2 In at 3.15 Å and 6 Sn (2 at 3.18, 2 at 3.26 and 2 at 3.54 Å)"}, "lowest_mixture_of_other_formulas": [{"formula": "Sn", "share_of_atoms": 0.6}, {"formula": "InBi", "space_group": "F-43m", "share_of_atoms": 0.4, "formation_energy_eV_per_atom": -0.04, "structure_is_from": "the Materials Project"}], "energy_above_that_mixture_meV_per_atom": 142}, "structure": {"cell": {"a": 9.853, "b": 8.503, "c": 6.881}, "sites": [["In", "4c", 0.1792, 0.25, 0.2191], ["Sn", "4c", 0.3716, 0.25, 0.8091], ["Sn", "8d", 0.1493, 0.0467, 0.5951], ["Bi", "4a", 0, 0, 0]], "relaxed_in": "r²SCAN+rVV10", "before_relaxation": {"source": "a calculated one from the Alexandria database", "space_group": "Pnma", "cell": {"a": 9.028, "b": 8.204, "c": 7.96}, "sites": [["In", "4c", 0.1277, 0.25, 0.3097], ["Sn", "4c", 0.3798, 0.25, 0.8077], ["Sn", "8d", 0.1514, 0.001, 0.6276], ["Bi", "4a", 0, 0, 0]]}}, "notes_on_the_results": {"notes": ["DFT reaches this structure both by itself and after a learned potential has taken the relaxation's first steps. No distortion of lower symmetry was looked for, except any that an order of spins or orbitals brings, so the crystal may be unstable against one.", "The crystal's relaxation moved far from the starting structure.", "The InBi in the mixture lies 13 meV per atom below a measured form, which is in space group P4/nmm (COD 9008957).", "No moments survive from a start with parallel spins."], "on_the_method": {"known_error": "On compounds with a large volume per atom in our tests, it missed measured formation enthalpies by 0.06 eV per atom and volumes by 1.7% on average. Its competing phases and elements may have used any of our builds. Put on one zero, their energies agreed within 0.13 meV per atom in nine of ten, but about one magnetic run in fifty ended in another state."}}, "run_times": {"relaxation_and_ground_state": ["The learned potential PET-MAD, first guess at the structure, which DFT may not use (20 atoms): 19 s on 4 vCPUs (AMD EPYC).", "r²SCAN+rVV10 single point (20 atoms, 16 k-points, spin-polarised): 38 s on 4 vCPUs (Intel Xeon).", "r²SCAN+rVV10 single point, 4 runs (20 atoms): from 7 s (3×3×3 k-mesh, spin-polarised) to 11 s (160 k-points) on 16 vCPUs (AMD EPYC), summing to 33 s.", "r²SCAN+rVV10 relaxation, 5 runs (20 atoms): from 7 s (36 k-points, 2 steps) to 38 s (160 k-points, 7 steps) on 16 vCPUs (AMD EPYC), summing to 2.0 min.", "r²SCAN+rVV10 single point with band energies (20 atoms, 72 k-points, bands at 102 k-points): 22 s on 16 vCPUs (AMD EPYC).", "r²SCAN+rVV10 single point with density of states (20 atoms, 54 k-points, 432-point k-mesh for the density of states): 23 s on 16 vCPUs (AMD EPYC).", "r²SCAN+rVV10+SOC single point with density of states (20 atoms, 54 k-points, 432-point k-mesh for the density of states): 63 s on 16 vCPUs (AMD EPYC).", "Together these used 73 vCPU-minutes."]}}